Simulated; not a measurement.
{"formula": "La6NiRhIr2", "space_group": "R3", "property": "optical response and colour of a metal", "method": {"name": "r²SCAN", "program": "dft", "known_error": "In our tests on 21 metals, its reflectance near 633 nm missed the measured one by 4 percentage points in the median, but by 19 to 28 in copper, TiN and AuAl₂, and in an earlier test by 38 in VN."}, "notes": ["The spectrum is that of independent particles, without local fields or spin–orbit coupling. The free electrons' damping isn't calculated, but taken as 0.1 eV. The transitions between bands are smeared by 0.1 eV, and their lifetimes, which would smooth peaks and dips, are left out.", "A reflectance is a flat surface's at normal incidence, and the colour is that of its mirror reflection in daylight. They and ε are means over polarisations. The film is free-standing and has that mean ε, and the sunlight is AM1.5G. The sphere is far smaller than the wavelength, and a value for a range is a mean over photon energy. The dip is the lowest clear local minimum from 390 to 750 nm, and its place is only rough.", "r²SCAN misplaces the f levels of La, so the transitions from or to them are unreliable.", "The lowest plasmon is taken as the first energy at which ε₁ rises through zero with an ε₂ under 2, or under 5 if that zero is sharp. The strongest peak of energy loss can lie far higher. Over 8 eV ε₁ often grazes zero, so the plasmon can be many eV wide, and another zero could have counted. Its energy hasn't been tested against measurement."], "values": {"unscreened_plasma_energy_of_free_electrons_eV": 2.29, "polarisation_of_plasmon_and_onset": "none, as they are those of the mean ε", "lowest_plasmon_eV": 10.61, "interband_onset_eV": null, "reflectance_percent": {"450 nm": 48, "550 nm": 47, "633 nm": 46, "650 nm": 47}, "permittivity_at_633_nm": {"ε1": 3.3, "ε2": 16}, "dip_in_reflectance": {"wavelength_nm": 650, "reflectance_percent": 46}, "interband_ε2": {"0.5 eV": 53, "0.75 eV": 38, "1 eV": 35, "1.25 eV": 28, "1.5 eV": 21, "2 eV": 16, "3 eV": 16, "5 eV": 7.0}, "colour_CIELAB": {"L*": 74, "a*": 0, "b*": -1, "C*": 1}, "sunlight_absorbed_by_an_opaque_piece_percent": 47, "daylight_through_a_10_nm_film_percent": 27, "width_of_hyperbolic_range_eV": 0.0, "absorption_of_a_small_sphere_in_water_um2_per_um3": {"400 to 700 nm": 14, "700 to 1350 nm": 6.2}, "mean_interband_ε2_from_800_to_2500_nm": 33}, "structure": {"cell": {"a": 7.188, "c": 19.744}, "sites": [["La", "9b", 0.0016, 0.3368, 0], ["La", "9b", 0.004, 0.6686, 0.8342], ["Ni", "3a", 0, 0, 0.4258], ["Rh", "3a", 0, 0, 0.9204], ["Ir", "3a", 0, 0, 0.0802], ["Ir", "3a", 0, 0, 0.5809]], "relaxed_in": "r²SCAN", "starting_structure": "a calculated one from the Alexandria database"}, "ground_state": {"method": "r²SCAN", "program": "dft", "energy_above_hull_meV_per_atom": 44, "magnetic_order": "none"}, "notes_on_the_results": {"notes": ["The free electrons' plasma energy is 2.29 eV (2.2 across c and 2.4 along c). The mean ε₁ first rises through zero at 0.64 eV, but with an ε₂ of 45 that is too damped to count as a plasmon. The lowest zero that is sharp, or has little loss, is the plasmon at 10.61 eV.", "The mean ε₂ of the transitions between bands is already over 1 at 0.3 eV, the lowest energy that is looked at, so no onset is given. A clear window, in which it stays under 1 just above the plasmon, is looked for only where the plasmon lies under 5 eV.", "At 633 nm, depending on the polarisation, it reflects 43% across c and 52% along c, a contrast of 9 points.", "The absorption of a small sphere of it in water has no strong, clear peak between 0.5 and 5 eV, but rises to 76 μm² per μm³ by 5 eV. The sphere's plasmon needs ε₁ near −3.5 and a small ε₂.", "From 2.24 eV to 3.31 eV, ε₁ is negative for one polarisation and positive for another, and that is the widest of several such stretches. But to count as hyperbolic it has to be larger in size than ε₂ in both, and no such range is 0.05 eV wide. Within that stretch it comes nearest at 2.68 eV, where ε is 4.8 + 15i across c and −3.5 + 16i along c."]}, "run_times": {"this_property": ["r²SCAN single point with independent-particle optics (10 atoms, 6×6×6 k-mesh, 241 bands, k·p interpolation between the k-points): 4.2 min on 4 vCPUs (AMD EPYC)."]}}